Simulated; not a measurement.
{"formula": "PbLu2F8", "space_group": "C2/m", "property": "spin–orbit splittings at the band edges", "method": {"name": "r²SCAN with spin–orbit coupling", "program": "dft", "known_error": "In our tests on 11 semiconductors with no atom heavier than tellurium, r²SCAN's split-off energies were typically 5% under the measured ones (in Carrier and Wei, arXiv:cond-mat/0403409), while its gaps are usually too narrow, and its spin splittings have had only one test against measurement (Sakano et al., arXiv:1205.3005)."}, "notes": ["The bands, and so the gap, were made self-consistent with spin–orbit coupling, with no atom moved.", "The crystal has an inversion, which with time reversal keeps every level twofold, so no band's spins are split.", "r²SCAN puts lutetium's filled 4f level too high, so it may form the valence top here or mix into it, where a real crystal's doesn't.", "Coordinates of k are in the reciprocal axes of the conventional cell.", "The remaining notes are on the crystal's structure and ground state.", "Without spin–orbit coupling, the gap in r²SCAN of a halide of Tl or Pb is typically about 10% too narrow.", "With spin–orbit coupling a gap in r²SCAN is usually too narrow, so it needn't be nearer the real one than the gap without."], "values": {"r²SCAN_gap_without_the_coupling_eV": 6.14, "r²SCAN_gap_with_the_coupling_eV": 5.0, "valence_top_at": "near k = (0, 0.67, 0.5)", "conduction_bottom_at": "zone-boundary point k = (0, 0, 0.5)", "valence_spin_splitting_meV": 0, "valence_spin_splitting_coefficient_α_eV_Å": 0, "conduction_spin_splitting_meV": 0, "conduction_spin_splitting_coefficient_α_eV_Å": 0}, "structure": {"cell": {"a": 6.822, "b": 10.165, "c": 4.18, "beta": 100.9}, "sites": [["Pb", "2a", 0, 0, 0], ["Lu", "4h", 0, 0.3223, 0.5], ["F", "4g", 0, 0.254, 0], ["F", "4i", 0.3866, 0, 0.2148], ["F", "8j", 0.1894, 0.138, 0.5708]], "relaxed_in": "r²SCAN", "starting_structure": "a calculated one, made by putting other elements into a structure from the Materials Project or the Crystallography Open Database and relaxing it with the learned potential PET-OMat"}, "ground_state": {"method": "r²SCAN", "program": "dft", "energy_above_hull_meV_per_atom": 12, "magnetic_order": "none"}, "notes_on_the_results": {"notes": ["Without the coupling, the conduction edge at the zone-boundary point k = (0, 0, 0.5) has three levels within 1.85 eV. With it, the second pair of levels there lies 2.02 eV higher than the first, and the third 2.94 eV higher. The closest fit to one threefold level has a split-off energy of 1.96 eV. That doesn't count as a value, since levels so far apart may be unrelated, and fit by chance.", "Without the coupling, the valence edge isn't a threefold level that lies clear of the other bands, so it gets no split-off energy."]}, "run_times": {"this_property": ["r²SCAN+SOC single point with band energies (11 atoms, 80 k-points, with a search for the band edges over many further k-points): 10 s on 16 vCPUs (AMD EPYC)."]}}